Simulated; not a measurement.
{"formula": "CuWO3F2", "space_group": "P2_1/m", "property": "phonon spectrum", "method": {"name": "harmonic phonons by finite displacements in r²SCAN", "program": "The DFT code for the forces and phonopy 4.13 for the dynamical matrices, with our own scripts for the force constants, their interpolation and the sums", "known_error": "In our tests of r²SCAN on magnetic insulators, mostly with a U, the highest optical frequency at Γ, without any longitudinal shift, was typically 1% from the measured one and at worst 35% (17 crystals), and the entropy, which lacks the spins' part, up to 22% too low (4). Those tests had phonopy's usual interpolation, and not this one, which hasn't been tested against measurement. It's least sure for the softest sound waves, which it can make too stiff or too soft, and so for the displacements, above all in layers, chains or molecules."}, "notes": ["The force constants are from frozen waves at 8 distinct wavevectors, on a superlattice that is at least 7 Å across. One further wave was calculated apart, and the interpolation doesn't use it.", "The LO–TO splitting is from Born charges and ε∞ found by perturbation theory with PBEsol+U, on the crystal as relaxed in PBEsol+U, with a U of 7 eV on Cu and 6.2 eV on W, so the longitudinal modes and the highest frequency are less sure than the rest.", "The optical frequencies at Γ are without the shift of the longitudinal modes.", "On a superlattice under 10 Å across the displacements may be off by 5% or more, since it has few of the long waves on which they rest.", "The sums over the modes are given whether or not the crystal survives to each temperature, and leave out anharmonicity, thermal expansion and the spins' part.", "An instability between the calculated wavevectors could be missed, as could a weak one to a uniform strain.", "The Debye temperature is that of a Debye spectrum with the same mean frequency, and can lie far from the usual one, which rests on the sound waves.", "Wavevectors q are in the reciprocal axes of the conventional cell.", "The values leave out spin–orbit coupling.", "The remaining notes are on the crystal's structure and ground state.", "r²SCAN can choose the wrong magnetic order, or give one to a crystal that really has none."], "caution": "The crystal's structure or ground state is in some doubt; see the notes after the results.", "structure": {"cell": {"a": 3.689, "b": 9.606, "c": 5.218, "beta": 106.07}, "sites": [["Cu", "2a", 0, 0, 0], ["W", "2e", 0.2139, 0.25, 0.5307], ["O", "2e", 0.7445, 0.25, 0.6149], ["O", "4f", 0.1244, 0.1094, 0.3082], ["F", "4f", 0.3418, 0.1104, 0.8561]], "relaxed_in": "r²SCAN", "starting_structure": "a calculated one from the Materials Project"}, "values": {"has_imaginary_modes": false, "highest_frequency_cm-1": 1054, "optical_frequencies_at_gamma_cm-1": [50, 61, 83, 106, 122, 126, 146, 162, 181, 203, 218, 223, 227, 259, 264, 279, 291, 293, 296, 304, 309, 329, 330, 351, 352, 372, 381, 390, 399, 441, 451, 456, 467, 624, 625, 913, 986, 996, 1009], "highest_longitudinal_frequency_at_gamma_cm-1": 1054, "frequencies_at_zone_boundary_cm-1": {"q = (1/2, 0, 0)": [27, 62, 68, 74, 85, 99, 108, 113, 132, 144, 155, 177, 199, 225, 238, 250, 253, 256, 275, 278, 311, 313, 332, 349, 350, 377, 386, 392, 393, 399, 414, 418, 425, 445, 450, 471, 854, 890, 912, 945, 1028, 1034], "q = (0, 1/2, 0)": [36, 36, 59, 59, 63, 63, 109, 109, 129, 129, 169, 169, 218, 218, 239, 239, 272, 272, 279, 279, 304, 304, 313, 313, 320, 320, 364, 364, 378, 378, 394, 394, 453, 453, 465, 465, 625, 625, 990, 990, 1006, 1006], "q = (1/2, 0, 1/2)": [41, 68, 81, 97, 106, 115, 118, 120, 126, 159, 168, 175, 203, 209, 221, 242, 248, 259, 272, 296, 307, 339, 341, 354, 362, 365, 368, 368, 392, 400, 409, 416, 432, 448, 459, 464, 857, 877, 916, 936, 1031, 1034], "q = (1/2, 1/2, 1/2)": [49, 49, 74, 74, 117, 117, 137, 137, 147, 147, 171, 171, 193, 193, 235, 235, 247, 247, 285, 285, 336, 336, 341, 341, 362, 362, 364, 364, 400, 400, 414, 414, 436, 436, 463, 463, 865, 865, 928, 928, 1032, 1032], "q = (1/2, 1/2, 0)": [53, 53, 72, 72, 96, 96, 121, 121, 136, 136, 150, 150, 215, 215, 246, 246, 257, 257, 269, 269, 324, 324, 331, 331, 369, 369, 384, 384, 398, 398, 415, 415, 436, 436, 462, 462, 866, 866, 936, 936, 1031, 1031], "q = (0, 0, 1/2)": [57, 64, 66, 85, 86, 91, 104, 137, 138, 164, 171, 177, 197, 199, 231, 232, 245, 272, 273, 274, 290, 291, 295, 311, 323, 332, 335, 358, 391, 409, 411, 419, 429, 436, 467, 510, 625, 627, 926, 944, 1006, 1035], "q = (0, 1/2, 1/2)": [58, 58, 77, 77, 98, 98, 112, 112, 148, 148, 174, 174, 198, 198, 229, 229, 260, 260, 281, 281, 289, 289, 305, 305, 318, 318, 346, 346, 402, 402, 414, 414, 437, 437, 490, 490, 626, 626, 933, 933, 1023, 1023]}, "dispersion_cm-1": {"(ζ, 0, 0)": {"ζ = 0": [0, 0, 0, 50, 61, 83, 110, 122, 126, 146, 181, 195, 203, 218, 223, 233, 259, 264, 279, 293, 296, 304, 309, 329, 330, 351, 352, 372, 373, 384, 390, 400, 441, 451, 456, 472, 624, 867, 913, 986, 996, 1014], "ζ = 1/4*": [49, 50, 65, 81, 92, 105, 131, 133, 134, 154, 155, 182, 209, 222, 226, 238, 244, 269, 271, 283, 297, 301, 302, 331, 343, 371, 375, 379, 393, 395, 399, 408, 431, 447, 447, 468, 772, 882, 912, 961, 1010, 1024], "ζ = 1/2": [27, 62, 68, 74, 85, 99, 108, 113, 132, 144, 155, 177, 199, 225, 238, 250, 253, 256, 275, 278, 311, 313, 332, 349, 350, 377, 386, 392, 393, 399, 414, 418, 425, 445, 450, 471, 854, 890, 912, 945, 1028, 1034]}, "(0, ζ, 0)": {"ζ = 0": [0, 0, 0, 50, 61, 85, 106, 122, 127, 146, 162, 182, 203, 223, 227, 252, 259, 279, 285, 291, 296, 300, 304, 309, 329, 332, 351, 370, 372, 381, 390, 399, 451, 456, 464, 467, 624, 625, 986, 996, 1008, 1009], "ζ = 1/4*": [21, 30, 33, 56, 58, 80, 107, 114, 129, 138, 165, 176, 209, 222, 231, 248, 263, 278, 281, 285, 301, 303, 305, 313, 323, 328, 356, 368, 374, 380, 391, 397, 451, 455, 464, 466, 625, 625, 987, 994, 1007, 1008], "ζ = 1/2": [36, 36, 59, 59, 63, 63, 109, 109, 129, 129, 169, 169, 218, 218, 239, 239, 272, 272, 279, 279, 304, 304, 313, 313, 320, 320, 364, 364, 378, 378, 394, 394, 453, 453, 465, 465, 625, 625, 990, 990, 1006, 1006]}, "(0, 0, ζ)": {"ζ = 0": [0, 0, 0, 50, 61, 83, 107, 122, 126, 146, 167, 181, 203, 218, 223, 227, 259, 264, 279, 291, 293, 296, 304, 328, 330, 338, 351, 352, 372, 390, 394, 422, 441, 451, 456, 522, 624, 625, 913, 986, 996, 1054], "ζ = 1/4*": [36, 58, 62, 71, 79, 90, 106, 119, 126, 150, 166, 176, 206, 214, 226, 232, 256, 269, 279, 280, 291, 296, 298, 305, 316, 335, 343, 369, 384, 397, 406, 421, 437, 441, 463, 514, 625, 626, 916, 968, 1001, 1045], "ζ = 1/2": [57, 64, 66, 85, 86, 91, 104, 137, 138, 164, 171, 177, 197, 199, 231, 232, 245, 272, 273, 274, 290, 291, 295, 311, 323, 332, 335, 358, 391, 409, 411, 419, 429, 436, 467, 510, 625, 627, 926, 944, 1006, 1035]}}, "density_of_states": {"bin_width_cm-1": 100, "percent_of_modes": [12, 18, 20, 21, 15, 0, 1, 1, 2, 5, 5]}, "mean_frequency_cm-1": 354, "mean_frequency_by_element_cm-1": {"Cu": 210, "W": 210, "O": 484, "F": 303}, "debye_temperature_of_the_mean_frequency_K": 679, "widest_gap_cm-1": 102, "branch_groups": [{"branches": 36, "range_cm-1": [0, 522], "kinetic_energy_percent": {"O": 34, "F": 33, "Cu": 17, "W": 16}}, {"branches": 2, "range_cm-1": [624, 894], "kinetic_energy_percent": {"O": 93}}, {"branches": 4, "range_cm-1": [911, 1054], "kinetic_energy_percent": {"O": 94}}], "zero_point_energy_meV_per_atom": 65.9, "vibrational_free_energy_meV_per_atom": {"50 K": 66, "100 K": 64, "200 K": 53, "298 K": 34, "600 K": -59, "1000 K": -238}, "vibrational_entropy_J_per_K_mol_atoms": {"50 K": 1.8, "100 K": 6.0, "200 K": 14.6, "298 K": 21.7, "600 K": 36.6, "1000 K": 48.7}, "isochoric_heat_capacity_J_per_K_mol_atoms": {"50 K": 3.6, "100 K": 8.9, "200 K": 15.9, "298 K": 19.3, "600 K": 23.0, "1000 K": 24.2}, "isochoric_specific_heat_at_298_K_J_per_g_K": 0.405, "mean_on_site_force_constant_N_per_m": {"Cu": 224, "W": 843, "O": 313, "F": 121}, "rms_displacement_along_one_axis_at_298_K_Å": {"Cu": 0.092, "W": 0.065, "O": 0.111, "F": 0.105}, "rms_displacement_along_one_axis_at_0_K_Å": {"Cu": 0.043, "W": 0.027, "O": 0.062, "F": 0.061}, "rms_displacement_by_axis_at_298_K_Å": {"Cu": {"a": 0.107, "b": 0.088, "c": 0.073}, "W": {"a": 0.057, "b": 0.073, "c": 0.06}, "O": {"a": 0.108, "b": 0.119, "c": 0.102}, "F": {"a": 0.108, "b": 0.105, "c": 0.101}}}, "ground_state": {"method": "r²SCAN", "program": "dft", "energy_above_hull_meV_per_atom": 0, "magnetic_order": "antiferromagnetic"}, "notes_on_the_results": {"notes": ["For the interpolation, each force constant, apart from the dipoles' part, which is summed by Ewald's method, is shared among its pair's periodic images, with weights that fall as the seventh power of their distance, and the shares are then adjusted to meet Born and Huang's conditions of rotational invariance and zero stress. That leaves the modes at the superlattice's own wavevectors as they were calculated.", "Calculated apart, the lowest mode is 26 cm⁻¹ at q = (1/8, 0, 0), where the interpolation gives 26.", "The zone's boundary is listed only where a wave doubles the cell. The softest mode there has 36% of its kinetic energy on O, 33% on Cu and 22% on F. O moves furthest.", "The forces are those of its calculated antiferromagnetic order at 0 K.", "The dispersion's lines are in the reciprocal axes of the conventional cell, and run from Γ up to the wave that doubles the primitive cell. A point with * is interpolated, which is least sure for the lowest branches, and can make a real mode imaginary, or an imaginary one real. At ζ = 0 the longitudinal modes have their shift for that direction. On a superlattice under 10 Å across, a low mode with * can be off by half or more, as one was in our test of HfVGe.", "The remaining notes are on the crystal's structure and ground state.", "Without a U, the gap in r²SCAN of a compound with moments on an open d shell can be several times too narrow."]}, "run_times": {"this_property": ["r²SCAN single point, 111 runs (spin-polarised): from 24 s (28 atoms, 80 k-points) to 1.7 min (56 atoms, 40 k-points) on 16 vCPUs (AMD EPYC), summing to 1.7 h.", "r²SCAN single point, 12 runs (224 atoms, 12 k-points, spin-polarised): 3.2 to 4.7 min each on 32 vCPUs (AMD EPYC), summing to 46 min.", "PBEsol+U single point, 2 runs (28 atoms, 24 k-points, spin-polarised): 13 to 19 s each on 4 vCPUs (AMD EPYC).", "PBEsol+U single point (28 atoms, 108 k-points, spin-polarised): 21 s on 16 vCPUs (AMD EPYC).", "PBEsol+U search for the lowest filling of the orbitals (28 atoms, 8 k-points, spin-polarised, light settings): 42 s on 4 vCPUs (AMD EPYC).", "PBEsol+U relaxation (28 atoms, 24 k-points, spin-polarised, 7 steps): 17 s on 16 vCPUs (AMD EPYC).", "PBEsol+U single point with band energies, 2 runs (28 atoms, 108 k-points, spin-polarised): 39 s (bands at 88 k-points) and 47 s (bands at 40 k-points) on 16 vCPUs (AMD EPYC).", "PBEsol+U DFPT permittivity and Born charges with their ground state (28 atoms, 40 k-points, 160-point k-mesh for the field's response in a reduced basis, spin-polarised): 6.9 min on 16 vCPUs (AMD EPYC).", "phonopy, phonon spectrum and thermal properties from given force constants (14 atoms): 11 s on 4 vCPUs (Intel Xeon).", "phonopy, phonon spectrum and thermal properties from given force constants (14 atoms): 33 s on 1 vCPU (Intel Xeon).", "phonopy, phonon density of states from given force constants (14 atoms): 11 s on 1 vCPU (Intel Xeon).", "phonopy, phonon dispersion from given force constants (14 atoms): 1 s on 1 vCPU (Intel Xeon).", "Together these used 55 vCPU-hours."]}}